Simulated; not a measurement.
{"formula": "AgFeCl3", "space_group": "C2/m", "property": "effective masses", "method": {"name": "r²SCAN+U+rVV10 without spin–orbit coupling or phonons, as the bare bands' conductivity masses, averaged over each edge's carriers at 300 K", "program": "The DFT code and BoltzTraP2 26.3.1"}, "notes": ["A carrier's mass is the harmonic mean over directions.", "The distance to the next band is the least at one k-point, among the states within 0.1 eV of the edge.", "The moments are held in their order, which a real crystal may have lost at 300 K. Another order, even of nearly the same energy, can halve or double a heavy mass.", "Values are capped at 50 mₑ. A heavier mass is only rough, and the interpolation's noise can make it far too light.", "These masses can depend strongly on the U, and with the same U two codes differed by a quarter in one of our tests. Real carriers in such a crystal may hop as small polarons, which are left out.", "The remaining notes are on the crystal's structure and ground state.", "In our tests on five chlorides and bromides, the gap in r²SCAN with a U was up to 1.5 eV too narrow.", "r²SCAN+U+rVV10 can choose the wrong magnetic order, or give one to a crystal that really has none."], "caution": "Some of these results are doubtful; see the notes after them.", "values": {"electron_mass_mₑ": 2.7, "electron_masses_by_direction_mₑ": {"at 22° from [101]": 1.3, "along b": 3.2, "along [10−1]": "over 50"}, "electron_mass_within_layers_mₑ": 1.8, "electron_density_of_states_mass_mₑ": 5.5, "effective_density_of_conduction_states_at_300_K_per_cm3": 3.2e+20, "distance_to_the_next_conduction_band_of_its_spin_eV": 0.1, "hole_mass_mₑ": 18, "hole_masses_by_direction_mₑ": {"along b": 7.0, "at 26° from the normal to the ab plane": 48, "at 5° from [10−1]": "over 50"}, "hole_mass_within_layers_mₑ": 12, "hole_density_of_states_mass_mₑ": 18, "effective_density_of_valence_states_at_300_K_per_cm3": 1.9e+21, "distance_to_the_next_valence_band_of_its_spin_eV": 0.0}, "structure": {"cell": {"a": 13.072, "b": 3.713, "c": 8.723, "beta": 96.84}, "sites": [["Ag", "4i", 0.0995, 0, 0.4346], ["Fe", "4i", 0.3174, 0, 0.1577], ["Cl", "4i", 0.1425, 0, 0.0214], ["Cl", "4i", 0.2357, 0, 0.6695], ["Cl", "4i", 0.4888, 0, 0.2869]], "relaxed_in": "r²SCAN+U+rVV10 (U = 2.5 eV on Fe)", "starting_structure": "a calculated one from the Alexandria database"}, "ground_state": {"method": "r²SCAN+U+rVV10", "program": "dft", "energy_above_hull_meV_per_atom": 20, "magnetic_order": "antiferromagnetic"}, "notes_on_the_results": {"notes": ["Electrons: 1.27 mₑ at 22° from [101], 3.18 along b and 310 along [10−1], with a harmonic mean of 2.71. Within the layers the mass runs from 1.27 mₑ at 22° from [101] to 3.18 along b, with a harmonic mean of 1.81. Their density-of-states mass, with all bands and valleys, is 5.52 mₑ. At the edge's own wavevector, the next band of its spin lies 0.25 eV higher. Among the states within 0.1 eV of the edge, that vertical distance falls to about 0.10 eV.", "Holes: 7.02 mₑ along b, 48.1 at 26° from the normal to the ab plane and 260 at 5° from [10−1], with a harmonic mean of 17.9. Within the layers the mass runs from 7.02 mₑ along b to 48.6 at 22° from [101], with a harmonic mean of 12.3. Their density-of-states mass, with all bands and valleys, is 17.9 mₑ. At the edge's own wavevector, the next band of its spin lies 0.05 eV lower. Among the states within 0.1 eV of the edge, that vertical distance falls to zero.", "The magnetic cell is twice as large as the crystal's primitive cell. That folds the bands, so the next band can be the same one, brought from another wavevector.", "The remaining notes are on the crystal's structure and ground state.", "The crystal's relaxation moved far from the starting structure.", "The crystal's relaxation began in space group P-1 with 10 atoms in the primitive cell, and ended within 0.03 Å of the higher symmetry of space group C2/m."], "on_the_method": {"known_error": "We have no test on magnets or on bands as narrow as its holes', whose masses depend strongly on the functional and the U, and whose real carriers often hop as small polarons."}}, "run_times": {"this_property": ["r²SCAN+U+rVV10 single point with band energies, 6 runs (20 atoms, 108 k-points, spin-polarised): from 46 s (bands at 2 k-points) to 5.4 min (bands at 320 k-points) on 16 vCPUs, summing to 12 min.", "BoltzTraP2, band interpolation and Boltzmann transport (20 atoms, 22 bands, 575 irreducible k-points): 16 s on 4 vCPUs (AMD EPYC).", "Together these used 3.1 vCPU-hours."]}}